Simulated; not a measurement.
{"formula": "ScNi", "space_group": "Pm-3m", "property": "relaxed structure and ground state", "method": {"name": "BLYP", "program": "dft", "in_general": "The crystal is relaxed with density functional theory in a plane-wave PAW code, using BLYP, a GGA functional, with spin. DFT starts from a learned potential's guess (PET-MAD or PET-OMat) where that lies near the starting structure, and from the starting structure too where the guess goes far. A few collinear magnetic orders are tried wherever a moment survives, and the relaxation keeps the starting symmetry unless such an order lowers it. All this is at 0 K, for perfectly ordered crystals, without zero-point energy, spin–orbit coupling, a Hubbard U or long-range dispersion forces."}, "structure": {"cell": {"a": 3.201}, "sites": [["Sc", "1a", 0, 0, 0], ["Ni", "1b", 0.5, 0.5, 0.5]], "relaxed_in": "BLYP", "starting_structure": "a measured one from the Crystallography Open Database", "before_relaxation": {"space_group": "Pm-3m", "cell": {"a": 3.171}, "sites": [["Sc", "1a", 0, 0, 0], ["Ni", "1b", 0.5, 0.5, 0.5]]}}, "values": {"volume_Å3_per_atom": 16.4, "density_g_per_cm3": 5.25, "formation_energy_eV_per_atom": -0.599, "band_gap_eV": 0.0, "magnetic_order": "none"}, "measured": ["Measured at an unlisted temperature: a = 3.171 Å (Transactions of the Metallurgical Society of AIME 224, 1082, 1962; COD 1523178). The relaxed volume is 2.9% larger."], "notes_on_the_results": {"notes": ["Relaxed ScNi: space group Pm-3m, 2 atoms in the primitive cell, 16.40 Å³ per atom, 5.25 g/cm³", "Neighbours: Sc has 8 Ni at 2.77 Å and 6 Sc at 3.20 Å. Ni has 8 Sc at 2.77 Å and 6 Ni at 3.20 Å.", "Formation energy: −0.599 eV per atom, from hcp Sc (space group P6_3/mmc) and ferromagnetic fcc Ni (space group Fm-3m).", "Magnetism: no moments. No lower state came from starting with parallel or opposed spins.", "Band gap (BLYP): none, so it is a metal. The density of states at the Fermi level, averaged over about 0.1 eV, is 0.72 per eV per atom."]}, "run_times": {"this_calculation": ["BLYP single point, 13 runs: from 1 s (2 atoms, 13×13×13 k-mesh, light settings) to 37 s (4 atoms, 1,024 k-points, spin-polarised, light settings) on 4 vCPUs (Intel Xeon), summing to 1.8 min.", "BLYP relaxation, 2 runs (2 atoms): 7 s (2,916 k-points, 5 steps) and 12 s (6,912 k-points, 4 steps) on 4 vCPUs (Intel Xeon).", "BLYP single point with band energies (2 atoms, 1,372 k-points, bands at 231 k-points): 2 s on 4 vCPUs (Intel Xeon).", "Together these used 8.6 vCPU-minutes."]}}